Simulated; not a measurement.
{"title": "First ligand exchange, on α-cristobalite SiO₂(101) with 4.9 single silanols per nm²: Al(OiPr)₃ monomer binds at O–H and loses OiPr as iPrOH", "sort": "first ligand exchange", "process": "Steps of this sort occur in a precursor's half-cycle of atomic layer deposition. These molecules and this surface are one of many combinations that were calculated for comparison, and need not be a working process.", "equation": "O–H* + Al(OiPr)₃ → O–Al(OiPr)₂* + iPrOH", "notation": "A star marks what is bound to the surface. OiPr is isopropoxo. Al(OiPr)₃ arrives as a monomer. Such compounds can form dimers or chains, and the energies leave out what it takes to part those.", "surface": "α-cristobalite SiO₂(101) with 4.9 single silanols per nm²", "molecules": ["Al(OiPr)₃, triisopropoxoaluminium", "iPrOH, isopropanol"], "series": [{"series": "on several surfaces: Al(OiPr)₃ monomer binds at X–H and loses OiPr as iPrOH", "what_changes": "the surface", "here": "α-cristobalite SiO₂(101) with 4.9 single silanols per nm²"}, {"series": "on α-cristobalite SiO₂(101) with 4.9 single silanols per nm²: M(OiPr)₃ binds at O–H and loses OiPr as iPrOH", "what_changes": "the central atom M", "here": "Al (monomer)"}, {"series": "on α-cristobalite SiO₂(101) with 4.9 single silanols per nm²: AlL₃ binds at O–H and loses L as HL", "what_changes": "the ligand L", "here": "OiPr (monomer)"}, {"series": "on α-cristobalite SiO₂(101) with 4.9 single silanols per nm²: a precursor of Al binds at O–H and loses OiPr as iPrOH", "what_changes": "the rest of the precursor", "here": "Al(OiPr)₃ monomer"}], "method": {"slab": "The slab was cut from the bulk crystal, with two sheets of tetrahedra. Its lowest layers are held at the bulk's places, and their cut bonds are capped with H. Its top was annealed with the learned potential PET-MAD-S 1.6, and r²SCAN+rVV10 then chose among several forms. The cell has r²SCAN+rVV10's own lattice constants. For this record DFT relaxed all but the 40 held atoms of the slab's 112 (Si₃₂H₁₆O₆₄), in a periodic cell of 12.86 by 12.86 Å at 99° (1.63 nm²) that is 25 Å high. Any DFT that went into making the slab beforehand, as for its lattice constants, was done in our DFT code, another plane-wave PAW code.", "dft": "Plane-wave PAW DFT in VASP 6.6.1, with a cutoff of 500 eV, the Γ point alone, Gaussian smearing of 0.01 eV and a dipole correction. Each gas is one molecule in a box, at the same cutoff. The PAW datasets are VASP's Al, C_GW_new, H_GW, O_GW_new and Si, whose projectors are applied in real space on slabs. Structures were converged on r²SCAN+rVV10's own forces, to 0.03 eV/Å unless a doubt says otherwise, by our optimiser, in which a learned potential only chooses the next point. Each energy is then a single point from a fresh start, with its total moment held at a whole number. Where a closed shell on a slab had orbitals that polarise easily, or a narrow gap, a start with opposed moments was tried too, and a triplet if that won, if the gap was narrow or, in r²SCAN+rVV10, if one atom had filled and empty levels close together. A molecule with a small gap was tried at other total moments. Other methods began from r²SCAN+rVV10's moments, and on a slab kept an open shell's total. The lowest state is given, and that search can miss a lower one. The values in HSE06-D3(BJ), rev-vdW-DF2 and RPBE are such single points on r²SCAN+rVV10's structures, and not those methods' own minima or saddles. RPBE has no dispersion term, so can put a state that dispersion binds, as it does a large adsorbed molecule, far too high. Short launches in RPBE start each run, seed its spins, and print the charges of r²SCAN+rVV10's orbitals, which they then hold still. Their energies and forces, of which VASP can warn, aren't used.", "search": "Paths were searched with the potential PET-MAD (PET-MAD-S 1.6, learned from r²SCAN without spin), with D3(BJ) added. From 16 choices of reacting atoms it relaxed 242 poses with the bonds half made, tried to climb from 33 of them to saddles, and drove the bonds from 20 other starts, and found 50 paths, repeats included. The choices were of these sorts: at an OH bonded to one Si, with that group's own hydrogen; at an OH bonded to one Si, with the proton of a neighbour, an OH bonded to one Si; at an OH bonded to one Si, with that group's own hydrogen, from a start that also touches an OH bonded to one Si. A second learned potential made 192 further searches for saddles and relaxed 200 poses of the adsorbed gas. The path that is given began as the second potential's proposal. 10 of the lowest paths were then tried in DFT. The record gives one that runs downhill from the gas if there is one, and otherwise the lowest, preferring those without side reactions. Each saddle has a negative curvature in DFT, and was followed down on both sides. A lower path, or another reaction altogether, may exist. Any barrier between the gas and the path's start wasn't searched for in DFT.", "clusters": "A value “on a cluster” is the slab's in HSE06-D3(BJ), plus the named method's less HSE06-D3(BJ)'s on C9H33AlO6Si3, which is cut from each structure around the reacting atoms, with H on its 9 cut bonds. A gas is its own cluster. Those runs are PySCF's, all-electron and scalar-relativistic (X2C), with density fitting and no counterpoise correction. The functionals are in x2c-TZVPPall with added diffuse functions, and the VV10 and rVV10 terms are evaluated on densities that were converged without them. Whatever the cluster leaves out, such as most of a molecule's binding by dispersion, stays the hybrid's. As a test of the cut, the change from r²SCAN+rVV10 to HSE06-D3(BJ) in the barrier differs by 0.03 eV between cluster and slab, or 15% of that value. In six other cases, ωB97M-V's values on a cluster lay a mean 0.07 eV (6%) from its values on the whole slab in our DFT code, mostly binding more, and 0.19 eV (25%) for one adsorption.", "zero_point_terms": "They are harmonic, from the vibrations of 12 atoms at and around the reacting bonds, with all the others held. Each is for r²SCAN+rVV10's own states, and needn't suit a method whose value is between others. None is given for a value whose free molecule isn't wholly among those atoms. DFT's are from central differences of 0.03 Å, which soften the turning of an X–H, so that a free H₂'s or HF's reads up to about 200i cm⁻¹. "}, "known_errors": ["This sort of step missed our check against measurements. Against 4 measured apparent activation energies, of silanes with silica's OH and of water with Al–CH₃, with zero-point terms added, r²SCAN+rVV10 was off by 0.27 eV on average (31% of their mean size), and too low in 2. On the same structures the error was 0.26 eV (30%) in HSE06-D3(BJ), 0.28 eV (33%) in rev-vdW-DF2, 0.48 eV (56%) in RPBE. Of 5 differences over 0.3 eV between those cases, r²SCAN+rVV10 had the right sign in 3, and was off by 0.45 eV (55%) on average. One reference was measured in supercritical CO₂, and one is our slope through two measured rates. No barrier of a metal precursor, or on a nitride, was checked. As a rough test of energies, one molecule's ligand exchanges in r²SCAN+rVV10 released this share of a whole cycle's measured heat, which includes the film's condensation: 72% for Al₂O₃. These checks, and any counts of repeated searches, are from calculations in our DFT code, another code. On our DFT code's structures for 81 cases, VASP's barriers and energies differed from that code's by a mean 0.016 eV in r²SCAN+rVV10 (1.4% of their mean size), by 0.009 eV or less in HSE06-D3(BJ) and RPBE (under 1%), and by 0.031 eV in rev-vdW-DF2 (3%). In the 38 quickest of 64 cases that were repeated whole, r²SCAN+rVV10's values differed by a median 0.013 eV (1%). But three of those searches ended with another path or site, and had values up to fourfold, or 1.5 eV, apart.", "In 97 random steps of this kind, searched with one potential, a second search with twice the tries found a path more than 0.1 eV lower, or one with no barrier, in 16, where barriers averaged 0.9 eV. Three slower ones hadn't ended, and neither search can find a mechanism that wasn't among its routes.", "In our DFT code, a finer k-mesh moved barriers and reaction energies by under 0.01 eV on average (under 1%), and by 0.17 eV at most.", "Energies are electronic ones, extrapolated to no smearing, with no zero-point, thermal or entropy terms and no spin–orbit coupling. They hold for this slab and coverage, and the slab's size wasn't varied for this case."], "reacting_bonds": {"site_and_mechanism": "at an OH bonded to one Si, with the proton of a neighbour, an OH bonded to one Si", "bonds_to_form": ["H101–O117", "Al113–O105"], "bonds_to_break": ["O97–H101"], "pairs_that_the_search_drew_together": ["H109–O97"], "bonds_free_to_break_or_stay": ["Al113–O117", "O105–H109"]}, "outcome": "One saddle was found on the path. The path's largest rise is from the path's end to the products apart.", "values": [{"quantity": "barrier", "definition": "The energy of the saddle less that of the adsorbed complex. The path itself starts 0.15 eV above the latter, and no barrier between those two was calculated.", "eV": {"r²SCAN+rVV10": 0.19, "HSE06-D3(BJ)": 0.24, "rev-vdW-DF2": 0.15, "RPBE": 0.26, "ωB97M-V on a cluster": 0.35}, "agreement": "The slab's 3 methods with dispersion span 0.09 eV, or 47% of r²SCAN+rVV10's value.", "zero_point_term_to_add_eV": {"r²SCAN+rVV10": -0.14}}, {"quantity": "saddle's energy from the gas", "definition": "The energy of the saddle less that of the reactants apart. It's negative where the saddle lies below the gas's level.", "eV": {"r²SCAN+rVV10": -2.0, "HSE06-D3(BJ)": -1.94, "rev-vdW-DF2": -1.87, "RPBE": -0.35, "ωB97M-V on a cluster": -1.81}, "agreement": "The slab's 3 methods with dispersion agree on the sign, and span 0.13 eV, or 6% of r²SCAN+rVV10's value. RPBE, without dispersion, has the same sign as r²SCAN+rVV10."}, {"quantity": "reverse barrier", "definition": "The energy of the saddle less that of the path's end.", "eV": {"r²SCAN+rVV10": 0.73, "HSE06-D3(BJ)": 0.75, "rev-vdW-DF2": 0.63, "RPBE": 0.78, "ωB97M-V on a cluster": 0.87}, "agreement": "The slab's 3 methods with dispersion span 0.12 eV, or 16% of r²SCAN+rVV10's value.", "zero_point_term_to_add_eV": {"r²SCAN+rVV10": -0.16}}, {"quantity": "largest rise", "definition": "Each method's own largest rise from one state to a later one, between the reactants and the products, among the states that it calculated. In r²SCAN+rVV10 it's from the path's end to the products apart.", "eV": {"r²SCAN+rVV10": 1.0, "HSE06-D3(BJ)": 0.96, "rev-vdW-DF2": 0.95, "RPBE": 0.42, "ωB97M-V on a cluster": 0.92}, "agreement": "The slab's 3 methods with dispersion span 0.05 eV, or 5% of r²SCAN+rVV10's value."}, {"quantity": "adsorption energy", "definition": "The energy of the adsorbed complex less that of the reactants apart. It's negative where the gas binds, before it reacts. Only places near the reacting sites were searched.", "eV": {"r²SCAN+rVV10": -2.19, "HSE06-D3(BJ)": -2.19, "rev-vdW-DF2": -2.01, "RPBE": -0.61, "ωB97M-V on a cluster": -2.16}, "agreement": "The slab's 3 methods with dispersion agree on the sign, and span 0.18 eV, or 8% of r²SCAN+rVV10's value. RPBE, without dispersion, has the same sign as r²SCAN+rVV10."}, {"quantity": "reaction energy", "definition": "The energy of the products apart less that of the reactants apart. It's negative where the step releases energy. The surface after was relaxed from this path's end, and may not be in its lowest form.", "eV": {"r²SCAN+rVV10": -1.72, "HSE06-D3(BJ)": -1.74, "rev-vdW-DF2": -1.55, "RPBE": -0.71, "ωB97M-V on a cluster": -1.77}, "agreement": "The slab's 3 methods with dispersion agree on the sign, and span 0.19 eV, or 11% of r²SCAN+rVV10's value. RPBE, without dispersion, has the same sign as r²SCAN+rVV10."}, {"quantity": "reaction energy to the lowest product found", "definition": "The same equation's energy, to the lowest product of a separate search over sites and conformers, which a learned potential proposed and DFT relaxed. No path to that product was calculated. This case's series take this value. Its route or site, before it relaxed: at an OH bonded to one Si, with that group's own hydrogen, from a start that also touches an OH bonded to one Si. In it O98 is bonded to Si74 and Al113; O106 is bonded to H110, Si82 and Al113; Al113 is bonded to O98, O128, O139 and O106.", "eV": {"r²SCAN+rVV10": -1.91, "HSE06-D3(BJ)": -1.92, "rev-vdW-DF2": -1.72, "RPBE": -0.87}, "agreement": "The slab's 3 methods with dispersion agree on the sign, and span 0.20 eV, or 10% of r²SCAN+rVV10's value. RPBE, without dispersion, has the same sign as r²SCAN+rVV10."}, {"quantity": "reaction energy before anything leaves", "definition": "The energy of the path's end less that of the reactants apart.", "eV": {"r²SCAN+rVV10": -2.73, "HSE06-D3(BJ)": -2.7, "rev-vdW-DF2": -2.5, "RPBE": -1.14, "ωB97M-V on a cluster": -2.68}, "agreement": "The slab's 3 methods with dispersion agree on the sign, and span 0.23 eV, or 8% of r²SCAN+rVV10's value. RPBE, without dispersion, has the same sign as r²SCAN+rVV10."}, {"quantity": "desorption energy of what leaves", "definition": "The energy of the products apart less that of the path's end. It includes the surface's relaxation afterwards, and no barrier to it was searched for.", "eV": {"r²SCAN+rVV10": 1.0, "HSE06-D3(BJ)": 0.96, "rev-vdW-DF2": 0.95, "RPBE": 0.42, "ωB97M-V on a cluster": 0.92}, "agreement": "The slab's 3 methods with dispersion agree on the sign, and span 0.05 eV, or 5% of r²SCAN+rVV10's value. RPBE, without dispersion, has the same sign as r²SCAN+rVV10."}], "rate_constants": {"about": "log₁₀ of rates in s⁻¹ over one saddle at one site, by harmonic transition-state theory. Each takes its method's energies, and r²SCAN+rVV10's quantum vibrations of the atoms that the zero-point terms cover, with those under 50 cm⁻¹ raised to that. The spread is that of the methods with dispersion. It isn't the whole error, since tunnelling, other paths, anharmonic motion and the other atoms' entropy are left out. None is given where a barrier is too low for the theory, or from a molecule that the method binds by under 3kT. They haven't been checked against measurements, and aren't rates of growth or etching.", "tables": [{"of": "From the adsorbed complex over the saddle. The molecule can desorb instead, so this doesn't rank gases by how readily they react. The products lie above this saddle, so the whole step can be far slower.", "rates": [{"celsius": 100, "log10_per_second": {"r²SCAN+rVV10": 11.8, "HSE06-D3(BJ)": 11.2, "rev-vdW-DF2": null, "RPBE": 10.9, "ωB97M-V on a cluster": 9.7}}, {"celsius": 200, "log10_per_second": {"r²SCAN+rVV10": 12.0, "HSE06-D3(BJ)": 11.4, "rev-vdW-DF2": null, "RPBE": 11.3, "ωB97M-V on a cluster": 10.3}}, {"celsius": 300, "log10_per_second": {"r²SCAN+rVV10": 12.0, "HSE06-D3(BJ)": 11.6, "rev-vdW-DF2": null, "RPBE": 11.5, "ωB97M-V on a cluster": 10.6}}, {"celsius": 400, "log10_per_second": {"r²SCAN+rVV10": 12.1, "HSE06-D3(BJ)": 11.7, "rev-vdW-DF2": null, "RPBE": 11.6, "ωB97M-V on a cluster": 10.9}}]}, {"of": "Backwards from the path's end over the saddle. The molecule can desorb instead, so this doesn't rank gases by how readily they react.", "rates": [{"celsius": 100, "log10_per_second": {"r²SCAN+rVV10": 4.9, "HSE06-D3(BJ)": 4.5, "rev-vdW-DF2": 6.2, "RPBE": 4.2, "ωB97M-V on a cluster": 2.9}, "spread_in_decades": 3.3}, {"celsius": 200, "log10_per_second": {"r²SCAN+rVV10": 6.5, "HSE06-D3(BJ)": 6.2, "rev-vdW-DF2": 7.5, "RPBE": 5.9, "ωB97M-V on a cluster": 5.0}, "spread_in_decades": 2.5}, {"celsius": 300, "log10_per_second": {"r²SCAN+rVV10": 7.5, "HSE06-D3(BJ)": 7.3, "rev-vdW-DF2": 8.4, "RPBE": 7.1, "ωB97M-V on a cluster": 6.3}, "spread_in_decades": 2.1}, {"celsius": 400, "log10_per_second": {"r²SCAN+rVV10": 8.3, "HSE06-D3(BJ)": 8.1, "rev-vdW-DF2": 9.0, "RPBE": 7.9, "ωB97M-V on a cluster": 7.2}, "spread_in_decades": 1.8}]}]}, "notes": ["HSE06-D3(BJ)'s exact exchange is on VASP's coarser grid (PRECFOCK = Fast). "], "states": {"about": "All of these are r²SCAN+rVV10's, unless a key names another method. An atom's number is its place in the cell, and a bonded neighbour is any atom within about 1.3 times the sum of the covalent radii, which at a saddle can be a mere contact. Energies count from the surface before the step, with any arriving gas far away. An imaginary wavenumber is from DFT's curvature along a direction that the optimiser's model gave, so its size is roughly a lower limit. Stiff vibrations are the harmonic ones above 1300 cm⁻¹, of the atoms around the reacting bonds alone. A slab's gap and edges are those of the whole thin slab at its k-points, surface states and underside included, so they aren't the material's own. Where a molecule has no bound empty level, its LUMO is a state of its box. The dipole is the whole cell's, and is positive where its positive end is on top. Bader's charges are from VASP's smooth valence density, in basins that critic2 found, and in tests lay up to 0.23 e from those of our DFT code (about 6% of Si's, and 10% of H's). ", "in_order": [{"state": "the surface before the step", "is": "a minimum", "lengths_Å": {"O97–H101": 0.97, "H109–O97": 2.53, "O105–H109": 0.96}, "stiff_vibrations_per_cm": [3696, 3772], "bonded_neighbours_Å": {"O97": "H101 0.97, Si73 1.63", "H101": "O97 0.97", "O105": "H109 0.96, Si81 1.63", "H109": "O105 0.96"}, "bader_charges_e": {"O97": -1.5, "H101": 0.69, "O105": -1.47, "H109": 0.68}, "gap_eV": {"r²SCAN+rVV10": 6.71, "HSE06-D3(BJ)": 7.75}, "band_edges_from_the_vacuum_eV": {"r²SCAN+rVV10": {"highest_filled": -8.31, "lowest_empty": -1.59}, "HSE06-D3(BJ)": {"highest_filled": -9.19, "lowest_empty": -1.44}}, "dipole_e_Å": -0.1}, {"state": "the arriving gas", "is": "a molecule of AlC₉H₂₁O₃", "lengths_Å": {"Al113–O117": 1.69}, "stiff_vibrations_per_cm": [1313, 1358, 2981], "bonded_neighbours_Å": {"Al113": "O117 1.69, O139 1.69, O128 1.69", "O117": "C115 1.42, Al113 1.69"}, "bader_charges_e": {"Al113": 2.43, "O117": -1.4}, "homo_lumo_gap_eV": {"r²SCAN+rVV10": 6.0, "HSE06-D3(BJ)": 6.74}}, {"state": "the adsorbed complex", "is": "a minimum off the path, the lowest that was found with the gas whole, which may lie at another site", "energy_eV": -2.19, "lengths_Å": {"Al113–O117": 1.73, "Al113–O105": 1.92, "O117–H102": 1.56}, "stiff_vibrations_per_cm": [1305, 1351, 2970, 3544, 3684], "bonded_neighbours_Å": {"H102": "O98 1.01", "O105": "H109 0.98, Si81 1.68, Al113 1.92", "Al113": "O128 1.71, O139 1.73, O117 1.73, O105 1.92", "O117": "C115 1.43, Al113 1.73"}, "bader_charges_e": {"H102": 0.7, "O105": -1.54, "Al113": 2.47, "O117": -1.37, "sum over the atoms from the gas": 0.09}, "gap_eV": {"r²SCAN+rVV10": 4.9, "HSE06-D3(BJ)": 5.94}, "dipole_e_Å": 0.0}, {"state": "the path's start", "is": "a minimum", "energy_eV": -2.04, "lengths_Å": {"H101–O117": 1.59, "Al113–O105": 1.88, "O97–H101": 1.02, "H109–O97": 1.65, "Al113–O117": 1.75, "O105–H109": 1.02}}, {"state": "the saddle", "is": "a saddle", "energy_eV": -2.0, "lengths_Å": {"H101–O117": 1.22, "Al113–O105": 1.85, "O97–H101": 1.19, "H109–O97": 1.48, "Al113–O117": 1.79, "O105–H109": 1.07}, "angles_deg": {"O97–H101–O117": 161, "Al113–O117–H101": 106, "O117–Al113–O105": 97, "H109–O105–Al113": 100}, "imaginary_wavenumber_per_cm": 416, "stiff_vibrations_per_cm": [1312, 1363, 1471, 1696, 2069, 3030], "bonded_neighbours_Å": {"O97": "H101 1.19, Si73 1.61", "H101": "O97 1.19, O117 1.22", "O105": "H109 1.07, Si81 1.67, Al113 1.85", "H109": "O105 1.07", "Al113": "O128 1.69, O139 1.73, O117 1.79, O105 1.85", "O117": "H101 1.22, C115 1.46, Al113 1.79"}, "bader_charges_e": {"O97": -1.5, "H101": 0.67, "O105": -1.56, "H109": 0.68, "Al113": 2.48, "O117": -1.34}, "gap_eV": {"r²SCAN+rVV10": 5.23, "HSE06-D3(BJ)": 6.24}, "dipole_e_Å": 0.34}, {"state": "the path's end", "is": "a minimum", "energy_eV": -2.73, "lengths_Å": {"H101–O117": 0.99, "Al113–O105": 1.73, "O97–H101": 1.8, "H109–O97": 0.98, "Al113–O117": 1.87, "O105–H109": 2.14}, "stiff_vibrations_per_cm": [1342, 1450, 3057, 3372, 3570], "bonded_neighbours_Å": {"O97": "H109 0.98, Si73 1.65", "H101": "O117 0.99", "O105": "Si81 1.59, Al113 1.73", "H109": "O97 0.98", "Al113": "O128 1.70, O105 1.73, O139 1.74, O117 1.87", "O117": "H101 0.99, C115 1.49, Al113 1.87"}, "bader_charges_e": {"O97": -1.48, "H101": 0.69, "O105": -1.63, "H109": 0.67, "Al113": 2.48, "O117": -1.31}, "gap_eV": {"r²SCAN+rVV10": 5.13, "HSE06-D3(BJ)": 6.08}, "dipole_e_Å": 0.45}, {"state": "the surface after the step", "is": "a minimum", "lengths_Å": {"Al113–O105": 1.72, "H109–O97": 0.98, "O105–H109": 2.96}, "stiff_vibrations_per_cm": [3419], "bonded_neighbours_Å": {"O97": "H109 0.98, Si73 1.61", "O105": "Si81 1.59, Al113 1.72", "H109": "O97 0.98", "Al113": "O139 1.72, O105 1.72, O128 1.74, O98 1.93"}, "bader_charges_e": {"O97": -1.5, "O105": -1.62, "H109": 0.69, "Al113": 2.48}, "gap_eV": {"r²SCAN+rVV10": 5.36, "HSE06-D3(BJ)": 6.37}, "band_edges_from_the_vacuum_eV": {"r²SCAN+rVV10": {"highest_filled": -6.69, "lowest_empty": -1.33}, "HSE06-D3(BJ)": {"highest_filled": -7.49, "lowest_empty": -1.12}}, "dipole_e_Å": 0.19, "other_bonds_since_the_reactants": "O98–Al113 formed"}, {"state": "the leaving gas", "is": "a molecule of C₃H₈O", "lengths_Å": {"H101–O117": 0.96}, "stiff_vibrations_per_cm": [1335, 1385, 2952, 3785], "bonded_neighbours_Å": {"H101": "O117 0.96", "O117": "H101 0.96, C115 1.43"}, "bader_charges_e": {"H101": 0.61, "O117": -1.18}, "homo_lumo_gap_eV": {"r²SCAN+rVV10": 6.25, "HSE06-D3(BJ)": 6.88}}]}, "structures": {"about": "Positions in Å of the reacting groups and the atoms that hold them, with the vacuum along +z. The slab is periodic in its plane, so two bonded atoms may be printed a cell apart. The minima and saddles are r²SCAN+rVV10's.", "the path's start": "Si73 4.87 7.52 12.35; Si81 5.04 12.13 12.65; O97 4.97 8.53 13.62; H101 4.97 8.52 14.64; O105 4.87 11.14 13.99; H109 4.93 10.17 13.70; Al113 4.43 10.91 15.81; C114 6.37 7.38 16.60; C115 6.23 8.88 16.75; C116 6.12 9.31 18.20; O117 5.04 9.29 16.03; H118 6.44 7.08 15.55; H119 7.28 7.04 17.10; H120 5.51 6.87 17.06; H121 7.10 9.37 16.29; H122 7.01 9.01 18.75; H123 6.01 10.39 18.28; H124 5.25 8.83 18.66; C125 4.11 14.15 15.88; C126 5.16 13.54 16.80; C127 6.54 14.09 16.50; O128 5.18 12.13 16.71; H129 3.12 13.71 16.05; H130 4.38 14.00 14.83; H131 4.02 15.23 16.03; H132 4.89 13.80 17.84; H133 6.57 15.17 16.62; H134 7.28 13.64 17.18; H135 6.83 13.84 15.47; C136 0.72 10.78 17.08; C137 1.93 9.99 16.62; C138 1.54 8.68 15.95; O139 2.69 10.79 15.71; H140 0.07 11.01 16.23; H141 1.03 11.72 17.55; H142 0.14 10.21 17.81; H143 2.56 9.76 17.49; H144 0.99 8.04 16.64; H145 0.89 8.87 15.09; H146 2.43 8.15 15.61", "the saddle": "Si73 4.86 7.57 12.37; Si81 5.04 12.09 12.65; O97 4.94 8.56 13.63; H101 5.02 8.67 14.81; O105 4.85 11.06 13.95; H109 4.89 10.04 13.63; Al113 4.44 10.84 15.74; C114 6.35 7.22 16.46; C115 6.25 8.71 16.65; C116 6.10 9.10 18.11; O117 5.08 9.18 15.92; H118 6.42 6.95 15.40; H119 7.25 6.84 16.95; H120 5.48 6.71 16.89; H121 7.13 9.20 16.22; H122 6.98 8.78 18.67; H123 6.00 10.18 18.21; H124 5.22 8.61 18.54; C125 4.18 14.03 15.90; C126 5.12 13.38 16.91; C127 6.50 14.00 16.88; O128 5.24 11.98 16.70; H129 3.21 13.53 15.88; H130 4.62 13.98 14.89; H131 4.02 15.08 16.13; H132 4.69 13.52 17.92; H133 6.45 15.07 17.09; H134 7.15 13.53 17.61; H135 6.94 13.87 15.88; C136 0.82 10.73 17.18; C137 1.97 9.90 16.63; C138 1.49 8.64 15.93; O139 2.72 10.70 15.70; H140 0.15 11.02 16.37; H141 1.20 11.63 17.67; H142 0.25 10.15 17.91; H143 2.64 9.61 17.46; H144 0.96 7.98 16.63; H145 0.80 8.89 15.12; H146 2.33 8.08 15.51", "the path's end": "Si73 4.85 7.47 12.34; Si81 5.06 12.14 12.78; O97 4.88 8.29 13.77; H101 5.04 8.76 15.50; O105 4.90 11.33 14.14; H109 4.74 9.25 13.64; Al113 4.40 11.04 15.77; C114 6.80 7.67 16.70; C115 6.59 9.16 16.72; C116 6.70 9.77 18.09; O117 5.20 9.41 16.22; H118 6.64 7.25 15.70; H119 7.83 7.44 16.99; H120 6.12 7.18 17.41; H121 7.26 9.65 16.01; H122 7.72 9.64 18.45; H123 6.45 10.83 18.07; H124 6.02 9.26 18.79; C125 3.79 14.13 16.13; C126 4.94 13.55 16.94; C127 6.29 14.02 16.43; O128 4.89 12.14 16.97; H129 2.83 13.77 16.50; H130 3.89 13.85 15.07; H131 3.79 15.23 16.17; H132 4.83 13.89 17.99; H133 6.37 15.11 16.46; H134 7.10 13.60 17.03; H135 6.43 13.70 15.39; C136 1.14 10.91 17.41; C137 1.97 9.87 16.68; C138 1.12 8.79 16.03; O139 2.75 10.51 15.66; H140 0.46 11.40 16.70; H141 1.78 11.67 17.86; H142 0.54 10.45 18.20; H143 2.66 9.40 17.39; H144 0.55 8.24 16.79; H145 0.40 9.23 15.33; H146 1.74 8.08 15.48"}, "run_times": ["search for the step's paths with the learned potential PET-MAD and D3(BJ) (146 atoms): 9,142 s on 16 vCPUs (AMD EPYC).", "first guesses at the step's saddles with the learned potential PET-MAD and D3(BJ) (146 atoms): 1,159 s on 16 vCPUs (AMD EPYC).", "searches for saddles and their ends with a learned potential, and not DFT, 3 runs (146 atoms): 34 to 157 s each on one shared H100.", "relaxations with a learned potential, and not DFT, 2 runs (134 to 146 atoms): 53 to 79 s each on one shared H100.", "checks of the proposed structures with the learned potential PET-MAD and D3(BJ), 2 runs (146 atoms): 94 to 994 s each on 8 vCPUs (AMD EPYC).", "search for the lowest product with the learned potential PET-MAD and D3(BJ) (146 atoms): 1,011 s on 16 vCPUs (AMD EPYC).", "single points of a molecule or a capped cluster in HSE06-D3(BJ), ωB97M-V, r²SCAN+rVV10, in a triple-zeta basis, in PySCF, 2 runs (12 to 18 atoms): 44 to 87 s each on 8 vCPUs (AMD EPYC).", "single points of a molecule or a capped cluster in HSE06-D3(BJ), ωB97M-V, r²SCAN+rVV10, in a triple-zeta basis, in PySCF, 2 runs (34 to 40 atoms): 237 to 407 s each on 16 vCPUs (AMD EPYC, Intel Xeon).", "single points of a molecule or a capped cluster in HSE06-D3(BJ), ωB97M-V, r²SCAN+rVV10, in a triple-zeta basis, in PySCF, 3 runs (52 atoms): 469 to 639 s each on 32 vCPUs (AMD EPYC, Intel Xeon)."]}